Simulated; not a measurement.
{"material": "amorphous Si₀.₉Ge₀.₁O₂ on InGaAs₂", "family": "amorphous insulators on silicon, germanium and other cubic channels", "design": {"channel": "InGaAs2", "host": "Si", "guest": "Ge", "share": 0.1, "nitrogen": 0}, "what": "one cell of amorphous Si₀.₉Ge₀.₁O₂", "formula": "Ge4O78Si35", "method": "Quenched from the melt with the learned potential PET-MAD, which also gave the vibrations, and relaxed with its cell in r²SCAN (our DFT code). The gap with vibrations is from one snapshot, so its difference from the gap at rest is noisy. A gap is at Γ. It passes over one filled level for every 20 anions, and up to as many empty ones that are spread over fewer than ten atoms. The optical permittivity is from r²SCAN in VASP.", "check_against_measurements": {"summary": "This method failed its check, against internal photoemission from one group on 12 channels and photoemission from seven groups on silicon. Between channels, a change in the insulator's conduction edge over the channel's valence edge was 0.68 eV off (root mean square), where 0.5 was allowed and predicting no change gives 0.70. A change of insulator was 0.69 eV off for electrons, against 0.64, and 0.87 for holes, against 0.92. Without silica, both were about twice as far off as predicting no change. Against internal photoemission, the conduction edges of insulators other than silica lay 0.5 eV too low on silicon, on average, and 0.5 eV too high on germanium. Barriers for holes were 0.7 eV too high on average, and Al₂O₃'s and HfO₂'s on silicon 0.9 to 2.3 eV too high. Nine of the alloy channels weren't compared, SiGe among them. The channel's gap, which the barrier for electrons subtracts, is unchecked, as are the density, the permittivity and the bonds.", "properties": {}}, "caveats": ["By our own rule, a cell is partly crystallised if its cations' strongest Bragg peak is over half a perfect crystal's. Glassy ones have 0.15 to 0.4 of it, and some lie between.", "The hybrid's gaps of these glasses can miss those of real films by about 2 eV either way. Silica's is 9.9 eV against a measured 8.9 (Afanas'ev and Stesmans, 2000)."], "quench_ps": 13.8, "partly_crystallised": false, "density_g_cm3": 2.369, "optical_permittivity_zz": 2.168, "gap_ev": {"r2scan": 4.912, "hse06": 6.119, "dielectric_dependent_pbe0": 9.171, "dielectric_dependent_pbe0_with_vibrations": 9.125}, "cations": {"Ge": {"anions_around": 4.25, "median_bond_angstrom": 1.758}, "Si": {"anions_around": 4.0, "median_bond_angstrom": 1.621}}, "largest_force_left_ev_angstrom": 0.046, "structure_from_learned_potential": {"lattice_angstrom": [[12.173, 0.0, 0.0], [0.0, 12.173, 0.0], [0.0, 0.0, 12.173]], "sites_fractional": [["O", 0.8772, 0.8517, 0.7006], ["O", 0.0155, 0.2947, 0.0041], ["O", 0.4581, 0.7642, 0.7283], ["O", 0.3522, 0.1185, 0.7644], ["Si", 0.1655, 0.8264, 0.8807], ["Si", 0.6186, 0.0505, 0.8137], ["Si", 0.626, 0.4688, 0.6874], ["Si", 0.6618, 0.4489, 0.2417], ["O", 0.7878, 0.1916, 0.335], ["O", 0.9142, 0.6419, 0.7787], ["O", 0.1386, 0.0816, 0.7625], ["Si", 0.4401, 0.1903, 0.0309], ["O", 0.5186, 0.8879, 0.5637], ["O", 0.7273, 0.7854, 0.0795], ["Si", 0.7561, 0.4034, 0.0089], ["Si", 0.6317, 0.0359, 0.0651], ["Si", 0.4443, 0.6348, 0.7045], ["O", 0.0789, 0.7217, 0.4001], ["O", 0.0046, 0.7332, 0.5961], ["Si", 0.884, 0.0138, 0.1415], ["O", 0.8941, 0.8356, 0.4282], ["Si", 0.7418, 0.1309, 0.4461], ["O", 0.622, 0.0047, 0.9377], ["Si", 0.319, 0.522, 0.2421], ["O", 0.5843, 0.9387, 0.143], ["O", 0.299, 0.5145, 0.1112], ["Si", 0.8581, 0.3058, 0.3246], ["O", 0.3937, 0.2555, 0.1393], ["O", 0.4079, 0.6101, 0.2779], ["O", 0.6804, 0.4324, 0.5723], ["O", 0.1653, 0.1431, 0.962], ["O", 0.5604, 0.1463, 0.0795], ["O", 0.7891, 0.8648, 0.8906], ["Si", 0.8097, 0.4744, 0.5927], ["O", 0.2215, 0.7619, 0.6001], ["O", 0.0903, 0.9099, 0.4926], ["O", 0.2167, 0.3463, 0.993], ["O", 0.5544, 0.3789, 0.7506], ["O", 0.8147, 0.174, 0.5484], ["Si", 0.4884, 0.1279, 0.4378], ["Si", 0.7857, 0.7583, 0.9667], ["Si", 0.5694, 0.2991, 0.8577], ["O", 0.0849, 0.4885, 0.0975], ["Si", 0.8148, 0.9137, 0.3555], ["O", 0.3682, 0.6103, 0.5964], ["O", 0.1981, 0.5782, 0.2854], ["O", 0.5573, 0.7342, 0.1877], ["O", 0.7249, 0.8432, 0.2856], ["Si", 0.1108, 0.5952, 0.3973], ["O", 0.6145, 0.1597, 0.4646], ["Si", 0.2025, 0.4698, 0.031], ["Si", 0.4379, 0.3062, 0.2535], ["O", 0.6187, 0.5625, 0.3], ["O", 0.911, 0.7195, 0.9936], ["O", 0.9512, 0.123, 0.1119], ["O", 0.3478, 0.4025, 0.2898], ["O", 0.441, 0.2151, 0.3488], ["O", 0.1881, 0.5837, 0.7144], ["Si", 0.7677, 0.89, 0.7617], ["Ge", 0.0594, 0.5803, 0.1991], ["O", 0.9438, 0.9075, 0.0876], ["Si", 0.1257, 0.2648, 0.9356], ["O", 0.5577, 0.365, 0.2405], ["Si", 0.5401, 0.8617, 0.6903], ["O", 0.7355, 0.0186, 0.7545], ["O", 0.2381, 0.9338, 0.8813], ["O", 0.1143, 0.8053, 0.0031], ["O", 0.2559, 0.7328, 0.8587], ["Si", 0.0098, 0.8023, 0.4825], ["O", 0.9325, 0.3127, 0.4356], ["O", 0.761, 0.0394, 0.0987], ["O", 0.8876, 0.9859, 0.2712], ["Si", 0.2549, 0.6061, 0.8279], ["Si", 0.8168, 0.5724, 0.8395], ["O", 0.8403, 0.4807, 0.9346], ["O", 0.8778, 0.3677, 0.6337], ["Ge", 0.2279, 0.8857, 0.5277], ["O", 0.5621, 0.5825, 0.6814], ["O", 0.4211, 0.1413, 0.5514], ["O", 0.1775, 0.5587, 0.5029], ["O", 0.8616, 0.5695, 0.5303], ["O", 0.9416, 0.3073, 0.2199], ["Si", 0.649, 0.8283, 0.1763], ["Si", 0.9324, 0.2533, 0.0974], ["Si", 0.9659, 0.7542, 0.7212], ["Ge", 0.2571, 0.0751, 0.87], ["Si", 0.1205, 0.197, 0.7024], ["Si", 0.5293, 0.6615, 0.294], ["O", 0.4839, 0.0049, 0.3808], ["O", 0.5245, 0.9773, 0.7541], ["O", 0.3198, 0.8526, 0.4208], ["O", 0.0115, 0.5341, 0.3272], ["Si", 0.3196, 0.1162, 0.6349], ["O", 0.022, 0.7137, 0.1732], ["O", 0.7043, 0.4687, 0.1146], ["Si", 0.9992, 0.7904, 0.0631], ["O", 0.3691, 0.0944, 0.9774], ["O", 0.193, 0.5425, 0.9232], ["O", 0.3832, 0.5745, 0.8074], ["O", 0.0637, 0.8047, 0.7957], ["O", 0.813, 0.292, 0.0531], ["Ge", 0.4621, 0.8732, 0.4354], ["O", 0.7321, 0.6577, 0.8973], ["O", 0.2825, 0.991, 0.6018], ["O", 0.7521, 0.9985, 0.4355], ["O", 0.2257, 0.2108, 0.6178], ["Si", 0.2364, 0.631, 0.6002], ["O", 0.7528, 0.5071, 0.7368], ["O", 0.5249, 0.749, 0.3947], ["Si", 0.9133, 0.263, 0.5601], ["O", 0.0153, 0.2076, 0.621], ["O", 0.4656, 0.2853, 0.9375], ["O", 0.114, 0.2892, 0.8037], ["O", 0.6652, 0.82, 0.7128], ["O", 0.7666, 0.4028, 0.3101], ["O", 0.6629, 0.3641, 0.9252], ["O", 0.6066, 0.1813, 0.8097]]}, "structure_after_r2scan": {"lattice_angstrom": [[12.032, -0.243, -0.188], [-0.243, 12.179, 0.059], [-0.188, 0.059, 12.067]], "sites_fractional": [["O", 0.8685, 0.8639, 0.7002], ["O", 0.0348, 0.2982, 0.0082], ["O", 0.4456, 0.761, 0.6799], ["O", 0.3542, 0.1072, 0.7612], ["Si", 0.1615, 0.8382, 0.8921], ["Si", 0.6096, 0.0474, 0.8102], ["Si", 0.6223, 0.4755, 0.6713], ["Si", 0.6721, 0.4551, 0.2347], ["O", 0.7785, 0.1968, 0.3315], ["O", 0.9176, 0.657, 0.7827], ["O", 0.1377, 0.085, 0.7788], ["Si", 0.4569, 0.1943, 0.0282], ["O", 0.545, 0.9067, 0.5557], ["O", 0.6929, 0.7779, 0.0626], ["Si", 0.7682, 0.4014, 0.002], ["Si", 0.6386, 0.0392, 0.063], ["Si", 0.4279, 0.6291, 0.685], ["O", 0.0106, 0.6916, 0.4084], ["O", 0.9935, 0.749, 0.6014], ["Si", 0.8956, 0.0108, 0.1406], ["O", 0.8797, 0.8522, 0.4378], ["Si", 0.7321, 0.1285, 0.4386], ["O", 0.6189, 0.0057, 0.936], ["Si", 0.3266, 0.5206, 0.257], ["O", 0.5819, 0.9452, 0.1415], ["O", 0.3206, 0.528, 0.1225], ["Si", 0.8611, 0.306, 0.3221], ["O", 0.4062, 0.2576, 0.1315], ["O", 0.4288, 0.5909, 0.3114], ["O", 0.6826, 0.4468, 0.5561], ["O", 0.2026, 0.1741, 0.9671], ["O", 0.5814, 0.1562, 0.0767], ["O", 0.7963, 0.8615, 0.8953], ["Si", 0.8133, 0.4631, 0.597], ["O", 0.2088, 0.7449, 0.5884], ["O", 0.0992, 0.8891, 0.4586], ["O", 0.2277, 0.3839, 0.9796], ["O", 0.5616, 0.3779, 0.7364], ["O", 0.8143, 0.1583, 0.5439], ["Si", 0.4826, 0.1224, 0.4318], ["Si", 0.7777, 0.7533, 0.9703], ["Si", 0.576, 0.297, 0.8456], ["O", 0.1003, 0.4992, 0.1137], ["Si", 0.8085, 0.9198, 0.3473], ["O", 0.3371, 0.5821, 0.5923], ["O", 0.2154, 0.576, 0.301], ["O", 0.5377, 0.7411, 0.1941], ["O", 0.7309, 0.8396, 0.2675], ["Si", 0.0056, 0.5657, 0.4505], ["O", 0.6089, 0.1597, 0.469], ["Si", 0.2138, 0.4967, 0.0422], ["Si", 0.441, 0.3088, 0.251], ["O", 0.643, 0.5753, 0.2858], ["O", 0.8955, 0.7127, 0.0205], ["O", 0.9633, 0.1211, 0.1048], ["O", 0.347, 0.393, 0.2881], ["O", 0.4417, 0.212, 0.3423], ["O", 0.1739, 0.5895, 0.7313], ["Si", 0.7622, 0.8916, 0.7681], ["Ge", 0.0848, 0.5784, 0.2314], ["O", 0.9546, 0.9007, 0.1014], ["Si", 0.1447, 0.2851, 0.935], ["O", 0.5621, 0.3747, 0.244], ["Si", 0.5387, 0.86, 0.6799], ["O", 0.7277, 0.0177, 0.7556], ["O", 0.2235, 0.9505, 0.9233], ["O", 0.1072, 0.7881, 0.0043], ["O", 0.2566, 0.7626, 0.8447], ["Si", 0.9957, 0.8022, 0.4776], ["O", 0.9302, 0.3122, 0.4418], ["O", 0.7707, 0.0308, 0.092], ["O", 0.8919, 0.9957, 0.274], ["Si", 0.2551, 0.6317, 0.8341], ["Si", 0.8223, 0.5791, 0.8378], ["O", 0.8509, 0.4843, 0.9274], ["O", 0.8659, 0.3521, 0.639], ["Ge", 0.2319, 0.8677, 0.5181], ["O", 0.5481, 0.5792, 0.6631], ["O", 0.4098, 0.1254, 0.542], ["O", 0.1165, 0.5441, 0.5264], ["O", 0.8931, 0.5381, 0.5228], ["O", 0.9486, 0.297, 0.2235], ["Si", 0.6366, 0.8291, 0.1676], ["Si", 0.9472, 0.2521, 0.096], ["Si", 0.9623, 0.7753, 0.7259], ["Ge", 0.2664, 0.0812, 0.8789], ["Si", 0.1235, 0.1955, 0.7085], ["Si", 0.5424, 0.6612, 0.3012], ["O", 0.4807, 0.0028, 0.3693], ["O", 0.5145, 0.9662, 0.7532], ["O", 0.3354, 0.8366, 0.4265], ["O", 0.0021, 0.5067, 0.3296], ["Si", 0.3133, 0.1016, 0.6318], ["O", 0.0367, 0.707, 0.1901], ["O", 0.7123, 0.4636, 0.1048], ["Si", 0.0013, 0.7789, 0.0809], ["O", 0.3916, 0.0908, 0.9747], ["O", 0.2059, 0.5874, 0.9468], ["O", 0.3809, 0.5961, 0.806], ["O", 0.0598, 0.8322, 0.7995], ["O", 0.8287, 0.2933, 0.046], ["Ge", 0.4781, 0.8714, 0.4316], ["O", 0.7295, 0.6527, 0.8905], ["O", 0.2663, 0.9758, 0.6046], ["O", 0.7301, 0.9988, 0.4133], ["O", 0.2227, 0.198, 0.6172], ["Si", 0.2063, 0.6138, 0.6034], ["O", 0.7599, 0.5171, 0.7211], ["O", 0.5494, 0.7506, 0.4028], ["Si", 0.9104, 0.2525, 0.5626], ["O", 0.0126, 0.2036, 0.6289], ["O", 0.4757, 0.2883, 0.9296], ["O", 0.1234, 0.296, 0.8001], ["O", 0.6571, 0.8137, 0.7241], ["O", 0.7779, 0.408, 0.3054], ["O", 0.6788, 0.3588, 0.9096], ["O", 0.6007, 0.1781, 0.7972]]}, "run_times": ["r²SCAN and HSE06 on the channel's crystal in our DFT code (8 atoms): 279 s on 16 vCPUs (AMD EPYC).", "melt, quench and vibrations of the glass with PET-MAD, 6 runs (117 atoms): 914 to 1,904 s each on 4 vCPUs (AMD EPYC, Intel Xeon).", "r²SCAN relaxation of the glass in our DFT code, 6 runs (117 atoms): 102 to 720 s each on 16 vCPUs (AMD EPYC, Intel Xeon).", "levels of the glass in our DFT code, once with HSE06 and twice with dielectric-dependent PBE0, 6 runs (117 atoms): 226 to 558 s each on 16 vCPUs (AMD EPYC, Intel Xeon).", "melt and quench of the insulator on the channel with PET-MAD, 10 runs (259 atoms): 670 to 1,836 s each on 16 vCPUs (AMD EPYC, Intel Xeon).", "r²SCAN relaxation of the stack in our DFT code, 10 runs (259 atoms): 249 to 526 s each on 16 vCPUs (AMD EPYC, Intel Xeon)."]}